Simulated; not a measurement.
{"material": "β-Al₀.₇₅In₀.₅Ga₀.₇₅O₃/β-Al₀.₇₅In₀.₂₅GaO₃ on β-Ga₂O₃(−201)", "family": "junctions of β-Ga₂O₃'s alloys", "design": {"substrate": "beta-Ga2O3", "face": "-201", "first": "beta-Al0.75In0.5Ga0.75O3", "second": "beta-Al0.75In0.25GaO3"}, "junction": "β-Al₀.₇₅In₀.₅Ga₀.₇₅O₃/β-Al₀.₇₅In₀.₂₅GaO₃ on β-Ga₂O₃(−201)", "structure": "β-gallia", "substrate": "β-Ga₂O₃", "face": "(−201)", "method": {"program": "dft", "version": "0.2.0 for most permittivities and relaxations of superlattices", "settings": "PAW at 520 eV. Each layer is relaxed in r²SCAN as a strained bulk crystal. Its band edges are those of a dielectric-dependent hybrid, which is PBE0 with its share of exact exchange set once to the inverse of the layer's electronic permittivity in r²SCAN. r²SCAN adds the shifts from a finer k-mesh and from spin–orbit coupling. The potentials at the atoms of an r²SCAN superlattice line up the two layers, whose middles are held while the interfaces relax, and the barriers are the mean of its two interfaces'."}, "check_against_measurements": {"summary": "The barrier for electrons was compared with 10 measured junctions of β-(Al,Ga)₂O₃ on β-Ga₂O₃ (Bhuiyan et al., 2020, 2021 and 2023; Wakabayashi et al., 2018), each a valence offset from photoemission plus measured gaps, with up to 52% Al, which was rounded to eighths. Its mean error was 0.07 eV in a value and 0.12 eV in a change between two junctions, but nine of the ten come from one laboratory and are uncertain by 0.15 to 0.2 eV, and four are on (100), which isn't offered here since its calculated value depends by up to 0.2 eV on where the alloy's cell is cut. The barrier for holes, on which the type of alignment rests, failed its check, and the face's effect, alloys with In or more Al, other substrates and the gaps are unchecked.", "properties": {"barrier for electrons": {"bar": "met", "least_change_taken_as_resolved": "0.2 eV"}}, "failed": {"barrier for holes": "an error in a change of 0.133 eV, against a bar of 0.06 and 0.125 for predicting no change"}}, "warnings": "An alloy is one small ordered cell, the interfaces are undoped, and the atoms don't vibrate. Whether a layer could be grown, or would relax its strain, separate or take another structure, is untested.", "definitions": "The barrier for electrons is the second layer's conduction edge less the first's, and that for holes is the first's valence edge less the second's. Of the four methods, the last is the result, and the only one that the check against measurements speaks of. The substrate only sets the lattice in the plane. Strain is positive under tension, against a lattice that in an alloy is interpolated linearly between calculated ones.", "barriers_from_the_first_layer_into_the_second_eV": {"r²SCAN": {"electrons": 0.281, "holes": 0.22}, "HSE06": {"electrons": 0.304, "holes": 0.217}, "dielectric-dependent hybrid": {"electrons": 0.326, "holes": 0.233}, "that hybrid with spin–orbit coupling": {"electrons": 0.326, "holes": 0.232}}, "calculated_alignment": "straddling (type I)", "layers": [{"material": "β-Al₀.₇₅In₀.₅Ga₀.₇₅O₃", "is_an_ordered_model_of_an_alloy": true, "strains_along_the_cell_vectors_in_the_plane_percent": [-2.07, -1.46], "principal_strains_in_the_plane_percent": [-2.07, -1.46], "strain_along_the_growth_percent": 1.88, "mean_bonds_A": {"In–O": 2.128, "Al–O": 1.963, "Al–O in tetrahedra": 1.797, "Ga–O in tetrahedra": 1.835}, "electronic_permittivity_r2scan": 3.53, "share_of_exact_exchange": 0.283, "orbitals_of_the_edges_r2scan": {"valence": {"O 2p": 0.971, "Al 3p": 0.011}, "conduction": {"O 2s": 0.271, "O 2p": 0.115, "In 5s": 0.23, "In 5p": 0.02, "Al 3s": 0.089, "Al 3p": 0.005, "Ga 4s": 0.263, "Ga 4p": 0.007}}, "gap_eV": {"r²SCAN": 2.822, "HSE06": 3.907, "dielectric-dependent hybrid": 4.968, "that hybrid with spin–orbit coupling": 4.969}, "structure_before_relaxing_A": {"symbols": ["O", "O", "O", "O", "O", "O", "O", "O", "O", "O", "O", "O", "In", "Al", "In", "Al", "Al", "Ga", "Ga", "Ga"], "cell": [[14.736743, 0.0, 0.0], [0.0, 3.039, 0.0], [3.493066, 0.0, 4.76209]], "positions": [[3.307452, 0.0, 1.033373], [10.675824, 1.5195, 1.033373], [13.073655, 0.0, 1.04766], [5.705284, 1.5195, 1.04766], [8.235087, 0.0, 1.261954], [15.603459, 1.5195, 1.261954], [9.994722, 0.0, 3.500136], [2.626351, 1.5195, 3.500136], [5.156154, 0.0, 3.71443], [12.524526, 1.5195, 3.71443], [14.922358, 0.0, 3.728716], [7.553986, 1.5195, 3.728716], [5.031451, 0.0, 0.028573], [12.399823, 1.5195, 0.028573], [13.198358, 0.0, 4.733517], [5.829987, 1.5195, 4.733517], [14.755267, 0.0, 1.833405], [7.386895, 1.5195, 1.833405], [3.474543, 0.0, 2.928685], [10.842914, 1.5195, 2.928685]]}, "structure_after_relaxing_A": {"symbols": ["O", "O", "O", "O", "O", "O", "O", "O", "O", "O", "O", "O", "In", "Al", "In", "Al", "Al", "Ga", "Ga", "Ga"], "cell": [[14.736743, 0.0, 0.0], [0.0, 3.039, 0.0], [3.438924, 0.0, 4.799761]], "positions": [[3.089335, 0.0, 1.100746], [10.900705, 1.5195, 0.989196], [13.217814, 0.0, 0.923237], [5.623313, 1.5195, 1.286931], [8.135733, 0.0, 1.349342], [15.516596, 1.5195, 1.304509], [10.026063, 0.0, 3.420957], [2.610803, 1.5195, 3.532904], [5.0115, -0.0, 3.914418], [12.531622, 1.5195, 3.52075], [15.066749, -0.0, 3.648395], [7.290497, 1.5195, 3.801365], [4.980362, 0.0, 0.026144], [12.569222, 1.5195, -0.038814], [13.206, 0.0, 4.752281], [5.606332, 1.5195, 4.8824], [14.766999, -0.0, 1.838997], [7.291185, 1.5195, 1.963509], [3.436348, -0.0, 2.952761], [10.879495, 1.5195, 2.827583]]}}, {"material": "β-Al₀.₇₅In₀.₂₅GaO₃", "is_an_ordered_model_of_an_alloy": true, "strains_along_the_cell_vectors_in_the_plane_percent": [-0.35, 0.07], "principal_strains_in_the_plane_percent": [-0.35, 0.07], "strain_along_the_growth_percent": 0.08, "mean_bonds_A": {"In–O": 2.132, "Al–O": 1.95, "Ga–O in tetrahedra": 1.846}, "electronic_permittivity_r2scan": 3.5, "share_of_exact_exchange": 0.286, "orbitals_of_the_edges_r2scan": {"valence": {"O 2p": 0.982, "Ga 3d": 0.009}, "conduction": {"O 2s": 0.293, "O 2p": 0.071, "In 5s": 0.152, "Al 3s": 0.124, "Ga 4s": 0.344, "Ga 4p": 0.009}}, "gap_eV": {"r²SCAN": 3.323, "HSE06": 4.428, "dielectric-dependent hybrid": 5.526, "that hybrid with spin–orbit coupling": 5.527}, "structure_before_relaxing_A": {"symbols": ["O", "O", "O", "O", "O", "O", "O", "O", "O", "O", "O", "O", "In", "Al", "Al", "Al", "Ga", "Ga", "Ga", "Ga"], "cell": [[14.736743, 0.0, 0.0], [0.0, 3.039, 0.0], [3.422588, 0.0, 4.676211]], "positions": [[3.292158, 0.0, 1.014738], [10.66053, 1.5195, 1.014738], [13.05815, 0.0, 1.028766], [5.689778, 1.5195, 1.028766], [8.216411, 0.0, 1.239196], [15.584782, 1.5195, 1.239196], [9.942921, 0.0, 3.437015], [2.574549, 1.5195, 3.437015], [5.101181, 0.0, 3.647445], [12.469553, 1.5195, 3.647445], [14.867173, 0.0, 3.661473], [7.498801, 1.5195, 3.661473], [5.031028, 0.0, 0.028057], [12.3994, 1.5195, 0.028057], [13.128303, 0.0, 4.648154], [5.759931, 1.5195, 4.648154], [14.728133, 0.0, 1.800341], [7.359761, 1.5195, 1.800341], [3.431198, 0.0, 2.87587], [10.79957, 1.5195, 2.87587]]}, "structure_after_relaxing_A": {"symbols": ["O", "O", "O", "O", "O", "O", "O", "O", "O", "O", "O", "O", "In", "Al", "Al", "Al", "Ga", "Ga", "Ga", "Ga"], "cell": [[14.736743, 0.0, 0.0], [0.0, 3.039, 0.0], [3.466158, 0.0, 4.676155]], "positions": [[3.111278, 0.0, 1.039505], [10.739568, 1.5195, 0.947756], [13.016521, 0.0, 0.985783], [5.78249, 1.5195, 1.181574], [8.375839, 0.0, 1.210131], [15.530991, 1.5195, 1.225555], [10.169881, 0.0, 3.357777], [2.509757, 1.5195, 3.48436], [4.998786, 0.0, 3.752545], [12.622782, 1.5195, 3.706159], [14.904583, 0.0, 3.676283], [7.354487, 1.5195, 3.623778], [5.032727, 0.0, -0.010642], [12.382154, 1.5195, -0.012887], [13.26635, 0.0, 4.659876], [5.660214, 1.5195, 4.67245], [14.67696, 0.0, 1.803752], [7.489216, 1.5195, 1.767479], [3.36806, 0.0, 2.897434], [11.036377, 1.5195, 2.792878]]}}], "superlattice": {"thicknesses_A": {"β-Al₀.₇₅In₀.₂₅GaO₃": 14.0, "β-Al₀.₇₅In₀.₅Ga₀.₇₅O₃": 14.4}, "atoms_held": [1, 4, 7, 10, 13, 16, 19, 22, 25, 28, 31, 34, 37, 40, 43, 46, 49, 52, 55, 58, 61, 64, 67, 70, 73, 76, 79, 82, 85, 88, 91, 94, 97, 100, 103, 106, 109, 112, 115, 118], "structure_before_relaxing_A": {"symbols": ["O", "O", "O", "O", "O", "O", "O", "O", "O", "O", "O", "O", "O", "O", "O", "O", "O", "O", "O", "O", "O", "O", "O", "O", "O", "O", "O", "O", "O", "O", "O", "O", "O", "O", "O", "O", "In", "In", "In", "Al", "Al", "Al", "Al", "Al", "Al", "Al", "Al", "Al", "Ga", "Ga", "Ga", "Ga", "Ga", "Ga", "Ga", "Ga", "Ga", "Ga", "Ga", "Ga", "O", "O", "O", "O", "O", "O", "O", "O", "O", "O", "O", "O", "O", "O", "O", "O", "O", "O", "O", "O", "O", "O", "O", "O", "O", "O", "O", "O", "O", "O", "O", "O", "O", "O", "O", "O", "In", "In", "In", "Al", "Al", "Al", "In", "In", "In", "Al", "Al", "Al", "Al", "Al", "Al", "Ga", "Ga", "Ga", "Ga", "Ga", "Ga", "Ga", "Ga", "Ga"], "cell": [[14.736743, 0.0, 0.0], [0.0, 3.039, 0.0], [5.978503, 0.0, 28.427748]], "positions": [[3.111277, 0.0, 1.039505], [6.577435, 0.0, 5.71566], [10.043593, 0.0, 10.391815], [10.739567, 1.5195, 0.947756], [14.205725, 1.5195, 5.623911], [2.93514, 1.5195, 10.300066], [13.01652, 0.0, 0.985783], [1.745935, 0.0, 5.661938], [5.212093, 0.0, 10.338093], [5.782489, 1.5195, 1.181574], [9.248647, 1.5195, 5.857729], [12.714805, 1.5195, 10.533884], [8.375838, 0.0, 1.210131], [11.841996, 0.0, 5.886286], [15.308154, 0.0, 10.562441], [0.794247, 1.5195, 1.225555], [4.260405, 1.5195, 5.90171], [7.726563, 1.5195, 10.577865], [10.16988, 0.0, 3.357777], [13.636038, 0.0, 8.033932], [17.102196, 0.0, 12.710087], [2.509756, 1.5195, 3.48436], [5.975914, 1.5195, 8.160515], [9.442072, 1.5195, 12.83667], [4.998785, 0.0, 3.752545], [8.464943, 0.0, 8.4287], [11.931101, 0.0, 13.104855], [12.622781, 1.5195, 3.706159], [16.088939, 1.5195, 8.382314], [4.818354, 1.5195, 13.058469], [14.904582, 0.0, 3.676283], [3.633997, 0.0, 8.352438], [7.100155, 0.0, 13.028593], [7.354486, 1.5195, 3.623778], [10.820644, 1.5195, 8.299933], [14.286802, 1.5195, 12.976088], [11.011229, 0.0, 28.417106], [8.498884, 0.0, 4.665513], [11.965042, 0.0, 9.341668], [18.360656, 1.5195, 28.414861], [1.111568, 1.5195, 4.663268], [4.577726, 1.5195, 9.339423], [13.266349, 0.0, 4.659876], [1.995764, 0.0, 9.336031], [5.461922, 0.0, 14.012186], [5.660213, 1.5195, 4.67245], [9.126371, 1.5195, 9.348605], [12.592529, 1.5195, 14.02476], [14.676959, 0.0, 1.803752], [3.406374, 0.0, 6.479907], [6.872532, 0.0, 11.156062], [7.489215, 1.5195, 1.767479], [10.955373, 1.5195, 6.443634], [14.421531, 1.5195, 11.119789], [3.368059, 0.0, 2.897434], [6.834217, 0.0, 7.573589], [10.300375, 0.0, 12.249744], [11.036376, 1.5195, 2.792878], [14.502534, 1.5195, 7.469033], [3.231949, 1.5195, 12.145188], [13.487809, 0.0, 15.129211], [16.926733, 0.0, 19.928972], [5.628914, 0.0, 24.728733], [6.562436, 1.5195, 15.017661], [10.00136, 1.5195, 19.817422], [13.440284, 1.5195, 24.617183], [8.879545, 0.0, 14.951702], [12.318469, 0.0, 19.751463], [15.757393, 0.0, 24.551224], [16.021787, 1.5195, 15.315396], [4.723968, 1.5195, 20.115157], [8.162892, 1.5195, 24.914918], [3.797464, 0.0, 15.377807], [7.236388, 0.0, 20.177568], [10.675312, 0.0, 24.977329], [11.178327, 1.5195, 15.332974], [14.617251, 1.5195, 20.132735], [18.056175, 1.5195, 24.932496], [5.687794, 0.0, 17.449422], [9.126718, 0.0, 22.249183], [12.565642, 0.0, 27.048944], [13.009277, 1.5195, 17.561369], [16.448201, 1.5195, 22.36113], [19.887125, 1.5195, 27.160891], [15.409974, 0.0, 17.942883], [18.848898, 0.0, 22.742644], [7.551079, 0.0, 27.542405], [8.193353, 1.5195, 17.549215], [11.632277, 1.5195, 22.348976], [15.071201, 1.5195, 27.148737], [10.72848, 0.0, 17.67686], [14.167404, 0.0, 22.476621], [17.606328, 0.0, 27.276382], [17.688971, 1.5195, 17.82983], [6.391152, 1.5195, 22.629591], [9.830076, 1.5195, 27.429352], [15.378836, 0.0, 14.054609], [4.081017, 0.0, 18.85437], [7.519941, 0.0, 23.654131], [8.230953, 1.5195, 13.989651], [11.669877, 1.5195, 18.789412], [15.108801, 1.5195, 23.589173], [8.867731, 0.0, 18.780746], [12.306655, 0.0, 23.580507], [15.745579, 0.0, 28.380268], [16.004806, 1.5195, 18.910865], [19.44373, 1.5195, 23.710626], [2.167408, 1.5195, 0.082639], [10.42873, 0.0, 15.867462], [13.867654, 0.0, 20.667223], [17.306578, 0.0, 25.466984], [17.689659, 1.5195, 15.991974], [6.39184, 1.5195, 20.791735], [9.830764, 1.5195, 25.591496], [13.834822, 0.0, 16.981226], [17.273746, 0.0, 21.780987], [5.975927, 0.0, 26.580748], [6.541226, 1.5195, 16.856048], [9.98015, 1.5195, 21.655809], [13.419074, 1.5195, 26.45557]]}, "structure_after_relaxing_A": {"symbols": ["O", "O", "O", "O", "O", "O", "O", "O", "O", "O", "O", "O", "O", "O", "O", "O", "O", "O", "O", "O", "O", "O", "O", "O", "O", "O", "O", "O", "O", "O", "O", "O", "O", "O", "O", "O", "In", "In", "In", "Al", "Al", "Al", "Al", "Al", "Al", "Al", "Al", "Al", "Ga", "Ga", "Ga", "Ga", "Ga", "Ga", "Ga", "Ga", "Ga", "Ga", "Ga", "Ga", "O", "O", "O", "O", "O", "O", "O", "O", "O", "O", "O", "O", "O", "O", "O", "O", "O", "O", "O", "O", "O", "O", "O", "O", "O", "O", "O", "O", "O", "O", "O", "O", "O", "O", "O", "O", "In", "In", "In", "Al", "Al", "Al", "In", "In", "In", "Al", "Al", "Al", "Al", "Al", "Al", "Ga", "Ga", "Ga", "Ga", "Ga", "Ga", "Ga", "Ga", "Ga"], "cell": [[14.736743, 0.0, 0.0], [0.0, 3.039, 0.0], [5.978503, 0.0, 28.427748]], "positions": [[3.090179, -0.0, 1.052658], [6.577435, 0.0, 5.71566], [10.051345, 0.0, 10.39664], [10.925298, 1.5195, 0.960341], [14.205725, 1.5195, 5.623911], [2.939868, 1.5195, 10.3106], [13.114232, 0.0, 0.885312], [1.745935, 0.0, 5.661938], [5.227818, 0.0, 10.351131], [5.630305, 1.5195, 1.208445], [9.248647, 1.5195, 5.857729], [12.72585, 1.5195, 10.54596], [8.14228, -0.0, 1.282303], [11.841996, 0.0, 5.886286], [15.309741, -0.0, 10.571], [0.820771, 1.5195, 1.24396], [4.260405, 1.5195, 5.90171], [7.726383, 1.5195, 10.582916], [10.143977, -0.0, 3.30169], [13.636038, 0.0, 8.033932], [17.09181, -0.0, 12.73391], [2.518087, 1.5195, 3.496043], [5.975914, 1.5195, 8.160515], [9.441197, 1.5195, 12.826913], [5.008273, 0.0, 3.755845], [8.464943, 0.0, 8.4287], [11.925745, -0.0, 13.157921], [12.632705, 1.5195, 3.718343], [16.088939, 1.5195, 8.382314], [4.802475, 1.5195, 13.086735], [14.905226, 0.0, 3.677281], [3.633997, 0.0, 8.352438], [7.105643, -0.0, 13.072461], [7.321673, 1.5195, 3.683796], [10.820644, 1.5195, 8.299933], [14.295794, 1.5195, 13.009594], [10.960173, -0.0, 28.398176], [8.498884, 0.0, 4.665513], [11.968317, -0.0, 9.358335], [18.497541, 1.5195, 28.304415], [1.111568, 1.5195, 4.663268], [4.591139, 1.5195, 9.360959], [13.280394, 0.0, 4.675853], [1.995764, 0.0, 9.336031], [5.456085, -0.0, 14.027029], [5.65525, 1.5195, 4.703868], [9.126371, 1.5195, 9.348605], [12.57654, 1.5195, 14.092214], [14.703859, 0.0, 1.800257], [3.406374, 0.0, 6.479907], [6.890538, 0.0, 11.197655], [7.298698, 1.5195, 1.856444], [10.955373, 1.5195, 6.443634], [14.429547, 1.5195, 11.153218], [3.375638, 0.0, 2.902075], [6.834217, 0.0, 7.573589], [10.306209, -0.0, 12.268423], [11.063089, 1.5195, 2.809963], [14.502534, 1.5195, 7.469033], [3.219548, 1.5195, 12.163627], [13.517347, 0.0, 15.114748], [16.926733, 0.0, 19.928972], [5.62182, -0.0, 24.720457], [6.39728, 1.5195, 15.005214], [10.00136, 1.5195, 19.817422], [13.442094, 1.5195, 24.605575], [8.80789, -0.0, 15.026096], [12.318469, 0.0, 19.751463], [15.744557, -0.0, 24.537252], [16.171543, 1.5195, 15.280241], [4.723968, 1.5195, 20.115157], [8.14752, 1.5195, 24.902585], [4.029031, 0.0, 15.301484], [7.236388, 0.0, 20.177568], [10.669447, 0.0, 24.95987], [11.163865, 1.5195, 15.322374], [14.617251, 1.5195, 20.132735], [18.051088, 1.5195, 24.920817], [5.715694, 0.0, 17.505537], [9.126718, 0.0, 22.249183], [12.582605, 0.0, 27.016938], [13.004913, 1.5195, 17.551737], [16.448201, 1.5195, 22.36113], [19.895881, 1.5195, 27.157065], [15.405057, -0.0, 17.941567], [18.848898, 0.0, 22.742644], [7.562448, 0.0, 27.491697], [8.179779, 1.5195, 17.532908], [11.632277, 1.5195, 22.348976], [15.097407, 1.5195, 27.133717], [10.727562, -0.0, 17.677659], [14.167404, 0.0, 22.476621], [17.607355, 0.0, 27.233984], [17.730388, 1.5195, 17.766475], [6.391152, 1.5195, 22.629591], [9.826491, 1.5195, 27.38904], [15.433804, 0.0, 14.061168], [4.081017, 0.0, 18.85437], [7.516312, 0.0, 23.635987], [8.110004, 1.5195, 14.093231], [11.669877, 1.5195, 18.789412], [15.096853, 1.5195, 23.56839], [8.854454, -0.0, 18.765523], [12.306655, 0.0, 23.580507], [15.761985, 0.0, 28.377266], [16.008136, 1.5195, 18.886813], [19.44373, 1.5195, 23.710626], [2.187721, 1.5195, 0.018751], [10.410812, -0.0, 15.872743], [13.867654, 0.0, 20.667223], [17.291987, 0.0, 25.429857], [17.873237, 1.5195, 15.900435], [6.39184, 1.5195, 20.791735], [9.820957, 1.5195, 25.553042], [13.832495, -0.0, 16.976366], [17.273746, 0.0, 21.780987], [5.978369, 0.0, 26.557141], [6.511188, 1.5195, 16.845242], [9.98015, 1.5195, 21.655809], [13.446266, 1.5195, 26.439856]]}}, "run_times": ["r²SCAN relaxation of a strained layer in the DFT code (20 atoms): 34 s on 16 vCPUs (AMD EPYC).", "r²SCAN bands and permittivity of a strained layer in the DFT code (20 atoms): 53 s on 16 vCPUs (AMD EPYC).", "r²SCAN, HSE06, dielectric-dependent hybrid and spin–orbit levels of a strained layer in the DFT code (20 atoms): 96 s on 16 vCPUs (AMD EPYC).", "r²SCAN relaxation of a strained layer in the DFT code (20 atoms): 77 s on 16 vCPUs (AMD EPYC).", "r²SCAN bands and permittivity of a strained layer in the DFT code (20 atoms): 299 s on 16 vCPUs (AMD EPYC).", "r²SCAN, HSE06, dielectric-dependent hybrid and spin–orbit levels of a strained layer in the DFT code (20 atoms): 43 s on 16 vCPUs (AMD EPYC).", "r²SCAN relaxation of the superlattice (120 atoms): 56 s on 16 vCPUs (AMD EPYC)."]}